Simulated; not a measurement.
{"formula": "MoFe4", "space_group": "I4/m", "property": "magnetic moments under pressure", "method": {"name": "r²SCAN, from cells of slightly less and more volume with the shape and atoms relaxed, at 0 K", "program": "dft", "known_error": "In our tests of r²SCAN on three strongly magnetic metals, the net moment's fall with pressure was within 12% of the measured one in two of them, but three times too small in YFe₂, and in 29 crystals whose d ln m/d ln V was 1 or more, another meta-GGA found no magnetic order in half, and typically differed by a factor of two in the rest."}, "notes": ["The remaining notes are on the crystal's structure and ground state.", "r²SCAN puts the magnetic metals Cr, Fe and Co too low in energy beside many of their compounds, so one that has been made can seem unstable, most of all where that element is among its competing phases.", "r²SCAN can give a metal moments that are too large, or that the real one lacks, and can choose the wrong order."], "caution": "The crystal's structure or ground state is in some doubt; see the notes after the results.", "values": {"log_moment_slope_with_log_volume": 0.9, "hydrostatic_bulk_modulus_GPa": 196}, "structure": {"cell": {"a": 6.492, "c": 2.932}, "sites": [["Mo", "2a", 0, 0, 0], ["Fe", "8h", 0.1932, 0.3972, 0]], "relaxed_in": "r²SCAN", "starting_structure": "a calculated one from the Alexandria database"}, "ground_state": {"method": "r²SCAN", "program": "dft", "energy_above_hull_meV_per_atom": 77, "magnetic_order": "ferrimagnetic"}, "notes_on_the_results": {"notes": ["With 2% less and more volume (steps of 0.02 in ln V), and the shape and atoms relaxed, in the same magnetic order, the pressure changes by +4.13 and −3.72 GPa, which is a bulk modulus of 196 GPa. Each 1% of volume changes a by 0.31% and c by 0.37%.", "The integral of the spin density's size, which is 2.35 μB per atom, changes by −1.78% when squeezed and by +1.83% when stretched, so d ln m/d ln V is 0.90. The net moment changes by −0.068 and +0.069 μB per formula unit.", "The remaining notes are on the crystal's structure and ground state.", "Learned potentials relaxed some other structures of this formula and put them higher, and DFT didn't calculate them, so one may still be lower."]}, "run_times": {"this_property": ["r²SCAN relaxation in a fixed cell, 5 runs (5 atoms, 1,536 k-points, spin-polarised): from 12 s (1 step) to 19 s (3 steps) on 16 vCPUs (Intel Xeon), summing to 78 s."]}}